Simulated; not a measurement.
{"formula": "V12Ga3Si", "space_group": "Pmmm", "property": "magnetic ground state among collinear orders", "method": {"name": "r²SCAN", "program": "dft", "known_error": "On metals of V to Ni other than oxides and halides in our tests, it told rightly whether a magnet has a net moment or is an antiferromagnet in 82 of 96, made strong magnets' net moments 14% too large on average, and gave moments to 13 of 22 that have no magnetic order. Its competing phases and elements may have used any of our builds. Put on one zero, their energies agreed within 0.13 meV per atom in nine of ten, but about one magnetic run in fifty ended in another state."}, "notes": ["The moments are spins alone, and a site's is that within a sphere whose radius is about 0.4 of its atom's shortest bond.", "A label such as V1 counts that element's sites, in the structure's order.", "Plain r²SCAN's moments in the antiferromagnetic metals that we tested were about right where the measured ones are large, but 1 to 2 μB too high where those are about 2 μB or less. Plain r²SCAN also gives moments, small or large, to many metals that have no magnetic order."], "caution": "Some of these results are doubtful; see the notes after them.", "values": {"magnetic_order": "antiferromagnetic", "kind_of_order_is_decided_in_this_method": true, "net_moment_μB_per_formula_unit": 0.0, "site_moments_μB": {"V1": [1.07, -1.07], "V2": [0.62, -0.62], "V3": [0.94, -0.94], "V4": [0.56, -0.56], "V5": [0.06, -0.06]}, "list_of_orders": [{"order": "the ground state's order (spins opposed in all of the V2–V2 pairs at 2.30 Å, all of the V3–V3 pairs at 2.33 Å, all of the V4–V4 pairs at 2.33 Å and half of the V1–V1 pairs at 4.74 Å)", "energy_meV_per_magnetic_atom": -6.7}, {"order": "spins opposed in all of the V2–V2 pairs at 2.30 Å, none of the V3–V3 pairs at 2.33 Å, all of the V5–V5 pairs at 2.33 Å and half of the V1–V1 pairs at 4.74 Å", "energy_meV_per_magnetic_atom": -1.7}, {"order": "spins opposed in all of the V2–V2 pairs at 2.30 Å, all of the V3–V3 pairs at 2.33 Å, none of the V5–V5 pairs at 2.33 Å and half of the V1–V1 pairs at 4.74 Å (0.2 to 1.0 μB on only 2/3 of the V)", "energy_meV_per_magnetic_atom": -0.3}, {"order": "parallel spins (0.2 to 0.5 μB on V)", "energy_meV_per_magnetic_atom": 0}]}, "structure": {"cell": {"a": 4.762, "b": 4.752, "c": 9.503}, "sites": [["V", "2i", 0.2496, 0, 0], ["V", "2j", 0.2583, 0, 0.5], ["V", "2r", 0, 0.5, 0.125], ["V", "2r", 0, 0.5, 0.3762], ["V", "4v", 0.5, 0.2519, 0.257], ["Ga", "1f", 0.5, 0.5, 0], ["Ga", "2q", 0, 0, 0.2516], ["Si", "1h", 0.5, 0.5, 0.5]], "relaxed_in": "r²SCAN", "starting_structure": "a calculated one from the Alexandria database"}, "ground_state": {"method": "r²SCAN", "program": "dft", "energy_above_hull_meV_per_atom": 31}, "notes_on_the_results": {"notes": ["By their coarse meshes of k-points, the list's energies can be several meV off.", "Spins are opposed in all of the V2–V2 pairs at 2.30 Å and in all of the V4–V4 pairs at 2.35 Å.", "This is the lowest state found from 45 collinear starts. The list's distances and energies, per magnetic atom, are from rougher runs with fewer k-points, on the structure relaxed from parallel spins. With the two compared states relaxed and with the full k-points, this state lies 10.3 meV per magnetic atom below parallel spins. The list leaves out further states, from +0.4 up. The atoms that count as magnetic here are 2/3 of the V.", "In its magnetic order, a distortion shifts atoms by up to 0.01 Å, which is averaged out in the structure that is given."]}}